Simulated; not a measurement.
{"formula": "SrMg2ZnF8", "space_group": "Cmmm", "property": "electronic permittivity and Born charges", "method": {"name": "HSE06 perturbation theory, with the ions held, on the structure from r²SCAN", "program": "dft", "known_error": "In our tests of HSE06 on 19 crystals without moments, the electronic permittivity was typically 2% from the measured one, and at worst 35% too low."}, "notes": ["The indices and the reflectance, at normal incidence, hold well below the gap and above the vibrations, and the polarisability is by Clausius and Mossotti's relation. A single permittivity is a mean over directions, and the single index and the reflectance follow from the mean electronic permittivity. The principal indices are listed lowest first, and the birefringence is their spread.", "Tensors have x along a and y in the plane of a and b, and a Born tensor is that of the atom at its site's listed position, with a row for each direction of the field. An element's sites are numbered in the structure's order.", "The structure's stability wasn't tested in HSE06.", "The remaining notes are on the crystal's structure and ground state.", "The gap of a halide in r²SCAN is typically 25 to 35% too narrow, by our tests."], "values": {"electronic_permittivity": 2.03, "refractive_index": 1.42, "principal_refractive_indices": [1.414, 1.419, 1.437], "birefringence": 0.023, "reflectance_below_the_gap": 0.031, "electronic_polarisability_Å3_per_formula_unit": 9.47, "electronic_permittivity_tensor": [[2.0, 0, 0], [0, 2.01, 0], [0, 0, 2.07]], "born_charges_e": [{"site": "Sr", "mean": 2.39, "tensor": [[2.16, 0, 0], [0, 2.38, 0], [0, 0, 2.62]]}, {"site": "Mg", "mean": 2.1, "tensor": [[2.16, 0, 0], [0, 1.99, 0], [0, 0, 2.15]]}, {"site": "Zn", "mean": 2.21, "tensor": [[2.18, 0, 0], [0, 2.21, 0], [0, 0, 2.24]]}, {"site": "F1", "mean": -1.11, "tensor": [[-0.84, 0, 0], [0, -1.39, 0], [0, 0, -1.11]]}, {"site": "F2", "mean": -1.08, "tensor": [[-0.78, 0, 0], [0, -1.44, 0], [0, 0, -1.03]]}, {"site": "F3", "mean": -1.1, "tensor": [[-1.35, 0, 0.05], [0, -0.73, 0], [0.04, 0, -1.22]]}]}, "structure": {"cell": {"a": 6.798, "b": 7.033, "c": 6.505}, "sites": [["Sr", "2a", 0, 0, 0], ["Mg", "4l", 0, 0.5, 0.2646], ["Zn", "2d", 0, 0, 0.5], ["F", "4i", 0, 0.3326, 0], ["F", "4j", 0, 0.3049, 0.5], ["F", "8o", 0.2128, 0, 0.2849]], "relaxed_in": "r²SCAN", "starting_structure": "a calculated one from the Alexandria database"}, "ground_state": {"method": "r²SCAN", "program": "dft", "energy_above_hull_meV_per_atom": 92, "magnetic_order": "none"}, "run_times": {"this_property": ["HSE06 single point (12 atoms, 16 k-points): 9 s on 16 vCPUs (Intel Xeon).", "HSE06 DFPT permittivity and Born charges with their ground state (12 atoms, 16 k-points, further k-points of its own for the field's response): 37 s on 16 vCPUs (Intel Xeon).", "Together these used 12 vCPU-minutes."]}}